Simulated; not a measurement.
{"formula": "Ta", "space_group": "Im-3m", "property": "the elastic constants, and the bulk, shear and Young's moduli", "method": {"name": "small strains, starting from the crystal as relaxed in r²SCAN", "program": "our DFT code", "run_in": "r²SCAN", "as_run": ["Our DFT code strained the relaxed crystal, in r²SCAN."], "in_general": "The cell is strained slightly along each independent direction, its atoms are relaxed, and the elastic constants are read from the stresses, in the ground state's own method and magnetic order. The moduli are Hill's means for a dense polycrystal at 0 K. They say how a perfect crystal gives at first, and nothing of when it yields or breaks. Our DFT code, VASP or ABINIT gives the forces and stresses, and our own scripts fit the constants to them. Outside our DFT code they also relax the atoms, and they correct VASP's stress for its cutoff."}, "notes": ["Our DFT code strained the relaxed crystal, in r²SCAN."], "values": {"bulk_modulus_in_GPa": 204, "shear_modulus_in_GPa": 66, "Young's_modulus_in_GPa": 180}, "structure": {"cell": {"a": 3.305}, "sites": [["Ta", "2a", 0, 0, 0]], "relaxed_in": "r²SCAN", "starting_structure": "a measured one from the Crystallography Open Database"}, "notes_on_the_results": {"notes": ["Elastic constants in GPa (atoms relaxed under strains of about 2%): C₁₁ = 275, C₁₂ = 168, C₄₄ = 76.7.", "A polycrystal, by Hill's mean: bulk modulus 204 GPa, shear modulus 66.4 GPa, Young's modulus 180 GPa, Poisson's ratio 0.35."]}, "run_times": {"this_calculation": ["Our DFT code, r²SCAN relaxation in a fixed cell for the elastic constants, 2 runs (1 atom, 28×28×28 k-mesh, 1 step): 14 to 15 s each on 16 vCPUs (AMD EPYC)."]}}